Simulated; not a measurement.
{"formula": "EuNbO4", "space_group": "I4_1/a", "property": "band gap", "method": {"name": "HSE06, without phonons or spin–orbit coupling", "program": "dft", "known_error": "We have no test on trivalent europium, whose empty 4f level may set the gap, and in our tests on three chalcogenides of divalent europium, whose gaps start from 4f levels, HSE06 was 1 to 1.5 eV narrower than the measured gap."}, "notes": ["The least direct gap is taken within one spin.", "HSE06 with spin–orbit coupling isn't set up here for magnets.", "Spin–orbit coupling, which is left out, splits a partly filled f shell, and may change this gap markedly.", "Coordinates of k are in the reciprocal axes of the conventional cell.", "The remaining notes are on the crystal's structure and ground state.", "r²SCAN puts Eu's filled 4f levels too high, which narrows the gap of a compound of divalent Eu or closes it, and its volume can be 5% too small. It also binds trivalent Eu too weakly, by about 0.6 eV for each Eu atom beyond its usual error, in our test against measurement.", "r²SCAN can choose the wrong magnetic order, or give one to a crystal that really has none."], "caution": "The crystal's structure or ground state is in some doubt; see the notes after the results.", "structure": {"origin_choice": 2, "cell": {"a": 5.27, "c": 11.118}, "sites": [["Eu", "4a", 0, 0.25, 0.125], ["Nb", "4b", 0, 0.25, 0.625], ["O", "16f", 0.174, 0.0048, 0.7149]], "relaxed_in": "r²SCAN", "starting_structure": "a guess, made by putting other elements into another crystal's structure, and relaxing or resizing it with learned potentials"}, "values": {"band_gap_eV": 3.37, "gap_type": "indirect", "valence_top_at": "zone-boundary point k = (0, 0, 1)", "conduction_bottom_at": "Γ", "least_direct_gap_eV": 3.43, "least_direct_gap_at": "Γ", "band_gap_with_spin_orbit_eV": null}, "measured": ["Measured on EuNbO4 (monoclinic fergusonite, C2/c): band gap 4.73 eV (powder, UV-vis diffuse reflectance).", "Measured on EuNbO4 (C2/c): optical gap 4.73 eV (from a fit that allows for excitons, at an unstated temperature, by diffuse reflectance, on a powder)."], "ground_state": {"method": "r²SCAN", "program": "dft", "energy_above_hull_meV_per_atom": 0, "band_gap_eV": 0.7, "magnetic_order": "ferromagnetic", "kind_of_order_is_decided_in_this_method": false}, "notes_on_the_results": {"notes": ["Both edges belong to the majority spin.", "The remaining notes are on the crystal's structure and ground state.", "Its Eu has a moment of about 6 μB, which marks it as trivalent, or nearly so. The real trivalent ion has no moment in its ground state, since its orbital moment, which is left out here, cancels its spin. r²SCAN also puts its one empty majority-spin 4f level at or just above the Fermi level, which closes any real gap or makes it far too narrow.", "The magnetic order is undecided, since the lowest states are too close to rank with confidence.", "The gap depends on the order: in r²SCAN and on the same k-points, another state, with opposed spins and no net moment, has a gap that is 0.13 eV wider."]}, "run_times": {"this_property": ["HSE06 single point with band energies (12 atoms, 4×4×4 k-mesh, bands at 6 k-points, spin-polarised): 42 s on 16 vCPUs (Intel Xeon)."]}}